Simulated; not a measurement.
{"conductor": "Al3Ir (space group P6_3/mmc)", "space_group": "P6_3/mmc (194)", "shape": "a free-standing (0001) film with both faces ending in Al that, as cut, lies 1.32 Å above the next layer, of Al and Ir", "atoms_in_the_bare_cut's_repeat": "Al3Ir", "nominal_thickness_nm_at_r²SCAN's_lattice": 0.39, "series": ["The (0001) films of Al3Ir (space group P6_3/mmc) with both faces ending in Al that, as cut, lies 1.32 Å above the next layer, of Al and Ir"], "about": "The ballistic conductance counts the channels that are open along the current, with the atoms at rest. It's the most that this perfect periodic structure could pass, with ideal contacts, and isn't a resistivity: a real line conducts far less once it's longer than a mean free path, and roughness can scatter its surface's states most.", "method": "Plane-wave PAW DFT in VASP, in r²SCAN, PBEsol, RPBE and PBEsol+SOC, at 450 eV, with the datasets Al and Ir, about 15 Å of vacuum and no dipole correction. The structure is r²SCAN's, and in PBEsol and RPBE it's scaled evenly to that method's own bulk volume, without being relaxed again. PBEsol+SOC adds spin–orbit coupling to PBEsol's converged potential from a run with no spin, without further self-consistency. The self-consistent run, which gives the work function, has a Gaussian smearing of 0.06 eV, and k-points that span 60 Å or more. In its fixed potential we took the bands and their slopes at 364 k-points in r²SCAN, on a mesh that is 2 times as fine near the Fermi level. Our own script then continued each level linearly across its cell of that mesh, found the chemical potential at 300 K, and averaged the number of open channels over the electrons' energies. The bulk's values are calculated likewise, along the same direction. The nominal thickness is that of a layer that holds the conductor's atoms at the bulk's mean volume for an atom. The excess energy is at 0 K, over as much of the bulk crystal as its atoms make. 1 fΩ m² is 10⁻¹⁵ Ω m², and one quantum is 77.5 µS.", "structure_found_by": "It's a flat cut through the crystal. It keeps r²SCAN's bulk lattice along its plane, in the shortest repeat. PBEsol relaxed all its atoms, both as cut and from a shaken start with no symmetry. The shaken one ended no lower, to within 4 meV, so r²SCAN then relaxed the other. Longer repeats and other packings weren't searched, so it needn't be the lowest form, and a real film might reconstruct or break up. r²SCAN's relaxation has 0.1 eV of smearing, and k-points that span 40 Å or more. With those it also tried a start with parallel moments. No moment of 0.1 μB stayed that lowers the cell by 3 meV. r²SCAN's final run at that structure had no spin and a conductance along [11-20] of 0.705 per fΩ m². Another start ended 91 meV lower, with a largest moment of 0.08 μB and a conductance along [11-20] of 0.678 per fΩ m². We then relaxed it once more, from that other start, with the final run's settings, and with each stage taking the last one's density. It then lay 92 meV below the first of those two states. The results are all at this last structure, where the other methods have no spin, unless a start from r²SCAN's moments, scaled up, ended over 3 meV lower (PBEsol+SOC had no such start). Another magnetic order may be lower still.", "tests": "Our sums gave free electrons' exact conductance within 1% in one, two and three dimensions, but they can miscount at a node or a small gap, usually upwards, unless the mesh there is very fine. Several metals' bulk conductances are within about 1% of those that a second code, our DFT code, gave by another method, and CoSi's and CuAl2's within 3%. A finer mesh moved most tested bulks' by at most about 1%. In seven films, of Cu, Ru, Mo, NiAl, MoP, CoSi and NbAs, a cutoff of 600 eV, 5 Å more vacuum, denser k-points or a finer mesh for the bands moved r²SCAN's conductance by at most 1.1%, its excess energy by 0.4% and its work function by 0.03 eV (0.7%). ", "lab_check": "The conductance hasn't been checked against measurements. The work functions missed our check, on 24 clean faces of ten elements, in films of 1.5 nm or more, against Derry, Kern and Worth's recommended values (as arXiv:1902.07811 quotes them). On average r²SCAN's were 0.28 eV (5.9%) off, PBEsol's 0.20 eV (4.2%) and RPBE's 0.41 eV (8.7%), mostly too low, where our mark was 5%. Their changes between faces were 38 to 43% off, against a mark of 35%, though about 89% had the right sign.", "doubts": ["Some of these results are doubtful; see the notes after them."], "results": {"r²SCAN": {"ballistic_conductance_along": {"[11-20]": {"in_quanta_of_2e2_over_h_per_nm_of_width": 3.39, "per_area_of_the_cross_section_per_fOhm_m2": 0.679, "the_bulk's_per_fOhm_m2": 0.235, "over_the_bulk's": 2.89, "quanta_with_the_chemical_potential_shifted_by_eV": {"-0.2": 2.33, "-0.1": 2.89, "+0.1": 2.63, "+0.2": 2.53}, "percent_in_the_up_spin": 69, "conductivity_over_the_bulk's_if_all_states_had_one_lifetime": 2.35}, "[1-100]": {"in_quanta_of_2e2_over_h_per_nm_of_width": 3.26, "per_area_of_the_cross_section_per_fOhm_m2": 0.653, "the_bulk's_per_fOhm_m2": 0.234, "over_the_bulk's": 2.79, "quanta_with_the_chemical_potential_shifted_by_eV": {"-0.2": 2.25, "-0.1": 2.8, "+0.1": 2.58, "+0.2": 2.47}, "percent_in_the_up_spin": 69, "conductivity_over_the_bulk's_if_all_states_had_one_lifetime": 2.35}}, "density_of_states_at_the_chemical_potential_per_eV_and_atom_of_the_conductor": 1.37, "the_bulk's_density_of_states": 0.224, "work_function_eV": 3.96, "excess_energy_eV_per_atom": 0.856, "excess_energy_per_nominal_surface_J_m2": 1.74, "moments_in_the_atoms'_spheres_muB": {"least": 0.0, "most": 0.08, "sum": 0.23}}, "PBEsol": {"lengths_scaled_by": 0.9998, "ballistic_conductance_along": {"[11-20]": {"in_quanta_of_2e2_over_h_per_nm_of_width": 3.5, "per_area_of_the_cross_section_per_fOhm_m2": 0.701, "the_bulk's_per_fOhm_m2": 0.268, "over_the_bulk's": 2.61, "quanta_with_the_chemical_potential_shifted_by_eV": {"-0.2": 2.31, "-0.1": 2.6, "+0.1": 3.3, "+0.2": 3.31}, "percent_in_the_up_spin": 69, "conductivity_over_the_bulk's_if_all_states_had_one_lifetime": 1.89}, "[1-100]": {"in_quanta_of_2e2_over_h_per_nm_of_width": 3.37, "per_area_of_the_cross_section_per_fOhm_m2": 0.676, "the_bulk's_per_fOhm_m2": 0.264, "over_the_bulk's": 2.56, "quanta_with_the_chemical_potential_shifted_by_eV": {"-0.2": 2.22, "-0.1": 2.51, "+0.1": 3.22, "+0.2": 3.31}, "percent_in_the_up_spin": 69, "conductivity_over_the_bulk's_if_all_states_had_one_lifetime": 1.89}}, "density_of_states_at_the_chemical_potential_per_eV_and_atom_of_the_conductor": 1.44, "the_bulk's_density_of_states": 0.249, "work_function_eV": 3.69, "excess_energy_eV_per_atom": 0.876, "excess_energy_per_nominal_surface_J_m2": 1.78, "moments_in_the_atoms'_spheres_muB": {"least": 0.0, "most": 0.06, "sum": 0.16}, "another_state_of_the_spins": {"from": "a run with no spin, so the values above are from larger starting moments", "the_cell's_energy_over_the_state_above_eV": 0.029, "moments_muB": "none", "conductance_per_area_per_fOhm_m2": {"[11-20]": 0.72, "[1-100]": 0.692}}}, "RPBE": {"lengths_scaled_by": 1.0118, "ballistic_conductance_along": {"[11-20]": {"in_quanta_of_2e2_over_h_per_nm_of_width": 3.37, "per_area_of_the_cross_section_per_fOhm_m2": 0.668, "the_bulk's_per_fOhm_m2": 0.259, "over_the_bulk's": 2.58, "quanta_with_the_chemical_potential_shifted_by_eV": {"-0.2": 2.33, "-0.1": 2.76, "+0.1": 2.86, "+0.2": 3.13}, "percent_in_the_up_spin": 69, "conductivity_over_the_bulk's_if_all_states_had_one_lifetime": 1.93}, "[1-100]": {"in_quanta_of_2e2_over_h_per_nm_of_width": 3.25, "per_area_of_the_cross_section_per_fOhm_m2": 0.644, "the_bulk's_per_fOhm_m2": 0.255, "over_the_bulk's": 2.53, "quanta_with_the_chemical_potential_shifted_by_eV": {"-0.2": 2.23, "-0.1": 2.67, "+0.1": 2.78, "+0.2": 3.1}, "percent_in_the_up_spin": 70, "conductivity_over_the_bulk's_if_all_states_had_one_lifetime": 1.93}}, "density_of_states_at_the_chemical_potential_per_eV_and_atom_of_the_conductor": 1.36, "the_bulk's_density_of_states": 0.251, "work_function_eV": 3.72, "excess_energy_eV_per_atom": 0.746, "excess_energy_per_nominal_surface_J_m2": 1.48, "moments_in_the_atoms'_spheres_muB": {"least": 0.0, "most": 0.07, "sum": 0.19}, "another_state_of_the_spins": {"from": "a run with no spin, so the values above are from larger starting moments", "the_cell's_energy_over_the_state_above_eV": 0.045, "moments_muB": "none", "conductance_per_area_per_fOhm_m2": {"[11-20]": 0.716, "[1-100]": 0.694}}}, "PBEsol+SOC": {"lengths_scaled_by": 0.9998, "ballistic_conductance_along": {"[11-20]": {"in_quanta_of_2e2_over_h_per_nm_of_width": 3.77, "per_area_of_the_cross_section_per_fOhm_m2": 0.756, "the_bulk's_per_fOhm_m2": 0.267, "over_the_bulk's": 2.83, "quanta_with_the_chemical_potential_shifted_by_eV": {"-0.2": 2.31, "-0.1": 2.49, "+0.1": 4.38, "+0.2": 4.11}, "conductivity_over_the_bulk's_if_all_states_had_one_lifetime": 1.51}, "[1-100]": {"in_quanta_of_2e2_over_h_per_nm_of_width": 3.63, "per_area_of_the_cross_section_per_fOhm_m2": 0.727, "the_bulk's_per_fOhm_m2": 0.261, "over_the_bulk's": 2.79, "quanta_with_the_chemical_potential_shifted_by_eV": {"-0.2": 2.22, "-0.1": 2.41, "+0.1": 4.25, "+0.2": 4.17}, "conductivity_over_the_bulk's_if_all_states_had_one_lifetime": 1.51}}, "density_of_states_at_the_chemical_potential_per_eV_and_atom_of_the_conductor": 1.98, "the_bulk's_density_of_states": 0.254}}, "agreement_on_the_conductance_per_area": {"[11-20]": {"range_across_methods_as_percent_of_their_mean": 13, "it_is": "above the bulk's in every method"}, "[1-100]": {"range_across_methods_as_percent_of_their_mean": 12, "it_is": "above the bulk's in every method"}}, "inside_the_film": {"about": "In r²SCAN. The shares of the conductance along [11-20] weigh each state by its projections on the atoms' spheres, which favour d orbitals.", "layers": 3, "spacings_of_the_top_layers_in_the_bulk_and_here_A": [[1.316, 1.268], [1.316, 1.268]], "percent_of_the_conductance_by_layer_from_the_top": [["Al", 16.4], ["AlIr", 67.3], ["Al", 16.4]]}, "structure_in_r²SCAN": {"repeat_A": [[4.2693, 0.0, 0.0], [2.1347, 3.6973, 0.0]], "currents'_directions": {"[11-20]": [1.0, 0.0, 0.0], "[1-100]": [0.0, -1.0, 0.0]}, "atoms_A": [["Al", 2.135, -1.232, 7.532], ["Ir", 6.404, 1.232, 8.8], ["Al", 4.269, 0.0, 8.8], ["Al", 2.135, -1.232, 10.068]]}, "notes_on_the_results": {"doubts": ["It has moments in r²SCAN, unlike the bulk in these runs. r²SCAN tends to overestimate a metal's moments, so they may be too large or spurious.", "In r²SCAN two starts ended in different states of the spins, and this is the lowest that we found.", "PBEsol's state has some spin, which PBEsol+SOC leaves out, so their difference needn't have the size, or even the sign, of spin–orbit coupling's own effect.", "In PBEsol and RPBE two starts ended in different states of the spins. "]}, "run_times": ["r²SCAN relaxation of a bulk crystal, in VASP, 2 runs (8 atoms): 83 to 162 s each on 16 vCPUs (AMD EPYC, Intel Xeon).", "r²SCAN bands of a bulk crystal, in VASP (8 atoms): 291 s on 32 vCPUs (AMD EPYC).", "PBEsol relaxation of a bulk crystal, in VASP, 2 runs (8 atoms): 23 to 60 s each on 16 vCPUs (AMD EPYC, Intel Xeon).", "PBEsol bands of a bulk crystal, in VASP (8 atoms): 120 s on 32 vCPUs (Intel Xeon).", "RPBE relaxation of a bulk crystal, in VASP, 2 runs (8 atoms): 17 to 88 s each on 16 vCPUs (AMD EPYC).", "RPBE bands of a bulk crystal, in VASP (8 atoms): 118 s on 32 vCPUs (AMD EPYC).", "PBEsol bands with spin–orbit coupling of a bulk crystal, in VASP (8 atoms): 582 s on 32 vCPUs (Intel Xeon).", "PBEsol relaxation of a film, in VASP, 2 runs (4 atoms): 28 to 74 s each on 16 vCPUs (AMD EPYC, Intel Xeon).", "r²SCAN relaxation of a film, in VASP (4 atoms): 45 s on 16 vCPUs (AMD EPYC).", "r²SCAN single point of a film, in VASP, 3 runs (4 atoms): 62 to 193 s each on 16 vCPUs (AMD EPYC, Intel Xeon).", "r²SCAN bands of a film, in VASP, 2 runs (4 atoms): 419 to 888 s each on 16 vCPUs (AMD EPYC).", "r²SCAN single point of a bulk crystal, in VASP (8 atoms): 110 s on 16 vCPUs (Intel Xeon).", "PBEsol bands of a film, in VASP, 3 runs (4 atoms): 176 to 339 s each on 16 vCPUs (AMD EPYC, Intel Xeon).", "PBEsol single point of a bulk crystal, in VASP (8 atoms): 40 s on 16 vCPUs (Intel Xeon).", "RPBE bands of a film, in VASP, 3 runs (4 atoms): 209 to 419 s each on 16 vCPUs (AMD EPYC, Intel Xeon).", "RPBE single point of a bulk crystal, in VASP (8 atoms): 42 s on 16 vCPUs (AMD EPYC).", "PBEsol bands with spin–orbit coupling of a film, in VASP, 2 runs (4 atoms): 916 to 1,238 s each on 16 vCPUs (AMD EPYC).", "r²SCAN relaxation and then bands of a film, in VASP (4 atoms): 1,177 s on 16 vCPUs (AMD EPYC).", "PBEsol single point of a film, in VASP (4 atoms): 98 s on 16 vCPUs (AMD EPYC).", "RPBE single point of a film, in VASP (4 atoms): 104 s on 16 vCPUs (AMD EPYC)."]}